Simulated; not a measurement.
{"material": "amorphous Si₅₄Al₂₄Y₂₂ oxynitride with 18% N", "nominal_atomic_percent": {"Al": 9.15, "N": 11.14, "O": 50.75, "Si": 20.58, "Y": 8.38}, "how_its_cells_were_made": "The learned potential PET-MAD-S 1.6 cooled 6 melts of about 99 atoms (starting temperature 3900 to 4500 K) at 86 to 99 K/ps, with its pressure corrected to DFT's, to 45% of their starting temperature, and then to 300 K in a few ps. VASP, in r²SCAN+rVV10 without spin, then relaxed each glass's atoms and volume at 0 K. Springs kept the hot anions from pairing. So fast a quench leaves more disorder than a real glass has, and the composition may really crystallise or unmix.", "cell": "Number 1 of 6. One cell's values scatter about the glass's.", "atoms_in_the_cell": {"Al": 9, "N": 11, "O": 49, "Si": 20, "Y": 8}, "structure": {"method": "A learned potential's quench, last relaxed in r²SCAN+rVV10 by our DFT code.", "cubic_cell_side_angstrom": 10.702, "positions_angstrom": {"Al": [[5.42, 0.11, 7.07], [4.48, 8.43, 4.88], [0.71, 0.89, 5.0], [2.34, 6.14, 5.04], [2.46, 6.73, 0.42], [5.28, 7.81, 0.05], [6.88, 1.01, 9.05], [8.15, 1.07, 5.71], [0.8, 10.25, 7.42]], "N": [[3.94, 6.76, 10.01], [3.26, 4.12, 10.61], [9.84, 1.88, 5.22], [6.22, 2.96, 2.07], [4.53, 9.39, 0.59], [2.46, 0.06, 2.09], [3.48, 3.18, 2.56], [2.43, 3.01, 5.32], [6.13, 5.22, 9.34], [0.18, 0.3, 8.96], [1.04, 1.88, 0.38]], "O": [[1.11, 6.67, 10.01], [1.75, 5.72, 6.63], [4.79, 0.98, 3.1], [8.99, 1.72, 2.2], [5.75, 7.37, 4.2], [3.54, 4.61, 8.3], [7.09, 4.59, 3.88], [6.74, 4.05, 6.97], [9.2, 8.25, 0.95], [9.81, 3.9, 3.38], [7.32, 1.89, 4.44], [0.56, 1.43, 3.2], [2.72, 10.62, 9.89], [9.05, 4.46, 0.59], [5.12, 3.2, 4.7], [6.88, 9.25, 2.59], [5.0, 6.75, 7.3], [10.6, 10.36, 1.23], [6.4, 7.96, 9.41], [1.49, 1.05, 6.68], [7.45, 6.75, 7.26], [8.58, 3.61, 8.88], [5.08, 9.57, 5.99], [8.02, 6.87, 2.9], [2.04, 8.3, 1.12], [5.95, 6.96, 1.5], [8.36, 10.11, 5.18], [1.07, 4.16, 1.74], [2.91, 5.85, 1.86], [9.49, 7.55, 8.74], [8.0, 0.64, 10.33], [3.76, 5.23, 4.54], [7.13, 0.75, 7.24], [9.73, 5.49, 7.22], [4.54, 1.42, 0.47], [3.85, 9.19, 3.27], [2.5, 2.11, 8.79], [5.32, 0.03, 8.98], [0.89, 4.04, 8.78], [9.48, 7.8, 5.97], [10.45, 6.35, 2.26], [6.24, 2.59, 9.22], [9.84, 8.68, 3.51], [2.69, 0.44, 4.78], [3.03, 7.67, 5.43], [4.28, 1.37, 6.79], [0.22, 9.93, 5.63], [1.0, 5.33, 4.25], [1.45, 8.77, 8.02]], "Si": [[3.48, 0.14, 3.41], [4.29, 0.05, 10.31], [6.98, 3.84, 8.54], [6.23, 6.76, 8.37], [2.44, 3.67, 9.15], [9.08, 6.96, 7.29], [9.42, 7.57, 2.39], [3.18, 9.29, 1.61], [2.92, 1.6, 6.07], [9.58, 9.12, 5.07], [0.98, 0.79, 1.65], [6.49, 3.07, 3.76], [3.6, 3.62, 4.26], [6.57, 7.72, 2.83], [9.74, 2.27, 3.53], [4.77, 2.16, 1.91], [4.38, 5.15, 9.66], [0.24, 4.94, 2.88], [2.7, 4.28, 1.52], [1.52, 1.07, 9.66]], "Y": [[10.04, 5.44, 9.55], [8.36, 10.37, 1.56], [5.89, 5.39, 5.59], [9.47, 2.34, 10.58], [0.2, 8.84, 10.08], [2.79, 7.12, 7.83], [0.44, 4.06, 6.39], [7.26, 4.93, 1.6]]}}, "density": {"method": "The volume that VASP's r²SCAN+rVV10 gave after the learned potential's quench.", "known_error": "It was 4% from the measured density (root mean square) in 45 oxide glasses and dense films.", "g_per_cm3": 3.32}, "thermal_conductivity": {"method": "Calculated by the harmonic theory of Allen and Feldman, in r²SCAN+rVV10 without spin, by our plane-wave PAW DFT code. That relaxed the cell's atoms again at its volume, to 0.003 eV/Å, and found its force constants by perturbation theory, at 500 eV and Γ. They were interpolated to 4×4×4 wavevectors, with the long-ranged forces of the Born charges. A mode's diffusivity sums its couplings to the others by the heat flux, and we gave that sum's delta function a Gaussian's standard deviation of 1.5 meV, which is four spacings of the lower half of the modes. The modes have Bose–Einstein statistics, and the structure is frozen at every temperature. Anharmonicity, the long free paths of sound waves, any electrons' heat and a film's interfaces are left out.", "known_error": "It usually reads low, and it failed its check on films. For about 55 bulk oxide glasses at room temperature, it gave a median 0.8 of the measured value, and 0.65 to 1.1 for eight in ten. About a quarter of those were measured as diffusivities, which we multiplied by our own heat capacities. For 19 oxide and nitride films the median was 0.8 too, but that range was 0.5 to 1.6, and it predicted the changes between one laboratory's films no better than assuming none. In–Zn and In–Ga–Zn oxides read 0.45 to 0.75, and no oxide of Hf or Zr could be checked. Other temperatures are nearly unchecked, and the cold values can be much lower still, as Si₃N₄'s was at 100 K.", "at_300_k_w_per_m_k": 0.909, "along_x_y_and_z_at_300_k_w_per_m_k": [0.843, 0.954, 0.929], "by_temperature_w_per_m_k": {"100 K": 0.428, "150 K": 0.614, "200 K": 0.745, "250 K": 0.839, "300 K": 0.909, "400 K": 1.0, "500 K": 1.06, "600 K": 1.09}}, "dielectric_response": {"method": "Perturbation theory in r²SCAN+rVV10 by our DFT code, on a shifted 2×2×2 mesh, with the ions' part from the harmonic modes at Γ. One soft mode can dominate that part in a cell.", "known_error": "These weren't themselves checked against measurements. In 356 oxide cells both constants were a median 2% above those of a method in VASP, whose static constant erred by about 25% against measured oxides. That one was 1.6 to 1.8 times too high for five of nine films with much La or Zr, and only 0.4 to 0.6 of the four highest measured constants, those of Nb₂O₅, SrTa₂O₆, LaLuO₃ and a bismuth borate.", "electronic_dielectric_constant": 3.05, "static_dielectric_constant": 8.54, "mean_born_charges_e": {"Al": 2.74, "N": -2.16, "O": -1.9, "Si": 3.16, "Y": 3.63}}, "run_times": ["r²SCAN+rVV10 relaxation, perturbation theory with a field and Allen–Feldman sums in our DFT code (97 atoms): 343 s on 16 vCPUs (AMD EPYC)."]}